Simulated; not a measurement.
{"formula": "Ba8AsP3Br4", "space_group": "R-3m", "property": "spin–orbit splittings at the band edges", "method": {"name": "r²SCAN with spin–orbit coupling", "program": "dft", "known_error": "In our tests on 11 semiconductors with no atom heavier than tellurium, r²SCAN's split-off energies were typically 5% under the measured ones (in Carrier and Wei, arXiv:cond-mat/0403409), while its gaps are usually too narrow, and its spin splittings have had only one test against measurement (Sakano et al., arXiv:1205.3005)."}, "notes": ["The bands, and so the gap, were made self-consistent with spin–orbit coupling, with no atom moved.", "The crystal has an inversion, which with time reversal keeps every level twofold, so no band's spins are split.", "The remaining notes are on the crystal's structure and ground state.", "The gap in r²SCAN+rVV10 is typically 20 to 30% too narrow, by our tests."], "values": {"r²SCAN_gap_without_the_coupling_eV": 1.41, "r²SCAN_gap_with_the_coupling_eV": 1.36, "valence_top_at": "Γ", "conduction_bottom_at": "Γ", "valence_spin_splitting_meV": 0, "valence_spin_splitting_coefficient_α_eV_Å": 0, "conduction_spin_splitting_meV": 0, "conduction_spin_splitting_coefficient_α_eV_Å": 0}, "structure": {"cell": {"a": 9.394, "c": 23.334}, "sites": [["Ba", "6c", 0, 0, 0.2615], ["Ba", "18h", 0.165, 0.835, 0.5944], ["As", "3a", 0, 0, 0], ["P", "9e", 0.5, 0, 0], ["Br", "3b", 0, 0, 0.5], ["Br", "9d", 0.5, 0, 0.5]], "relaxed_in": "r²SCAN+rVV10", "starting_structure": "a calculated one from the Alexandria database"}, "ground_state": {"method": "r²SCAN+rVV10", "program": "dft", "energy_above_hull_meV_per_atom": 1, "magnetic_order": "none"}, "notes_on_the_results": {"notes": ["Without the coupling, the conduction edge at Γ has three levels within 2.6 meV. With it, the second pair of levels there lies 2.5 meV higher than the first, and the third 2.6 meV higher. The closest fit to one threefold level has a split-off energy of under 1 meV. That doesn't count as a value, since unrelated levels can fit so small an energy by chance.", "Without the coupling, the valence edge isn't a threefold level that lies clear of the other bands, so it gets no split-off energy."]}, "run_times": {"this_property": ["r²SCAN single point, 2 runs (16 atoms): 15 s (16 k-points) and 24 s (4×4×4 k-mesh) on 4 vCPUs (Intel Xeon).", "r²SCAN single point with band energies (16 atoms, 16 k-points, bands at 26 k-points): 17 s on 16 vCPUs (Intel Xeon).", "r²SCAN single point with band energies (16 atoms, 16 k-points, bands at 3 k-points): 17 s on 4 vCPUs (Intel Xeon).", "r²SCAN+SOC single point with band energies (16 atoms, 16 k-points, with a search for the band edges over many further k-points): 8 s on 16 vCPUs (AMD EPYC).", "Together these used 10 vCPU-minutes."]}}